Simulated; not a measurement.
{"formula": "GeSe", "space_group": "Pnma", "property": "a dopant's or impurity's charge states, levels and formation energy", "of": {"defect": "Na on Ge's site"}, "series": ["Guests on Ge's site in GeSe (Pnma)", "Na on Ge's site in different crystals"], "results": {"r²SCAN+rVV10": {"method": {"name": "r²SCAN+rVV10 supercell at one k-point, searched from several starting structures in PBEsol, corrected for its size, and set against HSE06's band edges, with the energies of the states that are stable or nearly so from a larger supercell of 96 atoms at four k-points", "program": "VASP 6.6.1 for the supercells and the alignment of the band edges, and our DFT code for the host's permittivities, gap in HSE06 and competing phases, with our own scripts for the search, the relaxations and the size correction", "known_error": "As it's run here, 23 levels of single acceptors were 0.20 eV from measured ones on average, or 48% of their mean depth, and mostly too deep. It gave no value for 1 more, which may be the harder ones. The tests of the method as it's run here weren't blind: the calculation, and our rules for which values count, were refined after results on those cases had been seen, though nothing was fitted to them. With earlier builds and no larger supercell, a blind test missed our pass mark on 15 acceptors, whose depths were 0.20 eV from measured ones on average (75% of the mean depth), and mostly too large. Formation energies were checked only for 8 interstitial 3d metals in Si, and were 0.43 eV (16%) from measured ones on average, and mostly too low.", "formation_energies": "They are VASP's, all raised by 0.04 eV, which is our DFT code's difference from it on single points at a charge of −1, each with its own elements. That is because VASP's PAW files here are lighter."}, "values": {"host_band_gap_in_HSE06_eV": 1.36, "stable_charges": [0, -1], "transition_levels": [{"charges": "0/-1", "rests_on": "a hydrogen-like model with r²SCAN's band mass", "above_valence_band_eV": 0.04, "below_conduction_band_eV": 1.31, "kind": "shallow acceptor"}], "formation_energy_with_fermi_level_at_valence_band_top_eV": {"0": 0.97, "-1": 1.01}, "formation_energy_with_fermi_level_in_mid_gap_eV": 0.33, "growth_for_these_energies": {"favours_the_defect": "most", "chemical_potentials_from_elements_at_0_K_eV": {"Na": -2.1, "Ge": 0.0}, "in_equilibrium_with": ["the phases into which the crystal would decompose, in its place", "elemental Ge", "solid GeSe₂ from the Materials Project", "solid NaGeSe₂ (structure by analogy)"]}}, "bader_charges": {"method": "Bader's partition of r²SCAN+rVV10's density in our DFT code, on VASP's structures and spins, in units of e. They are usually much smaller than formal charges.", "by_the_cell's_charge": {"−1": {"guest": 0.85, "atom_that_it_replaces": 0.69, "nearest_neighbours": [{"element": "Ge", "count": 2, "mean_charge": 0.61, "in_the_perfect_crystal": 0.69}, {"element": "Se", "count": 6, "mean_charge": -0.77, "in_the_perfect_crystal": -0.69}]}}}, "second_code": {"method": "Our DFT code repeated the stable states in r²SCAN+rVV10 as single points on VASP's structures and spins, with its own PAW files and its own energies of the elements. It then searched each for a lower electronic state, with the spin free and the atoms held. The structures, the band edges, any change in a larger supercell and any hydrogen-like estimate are taken from the first calculation, so those aren't checked.", "formation_energy_from_the_elements_in_mid_gap": {"VASP_eV": -1.8, "dft_eV": -1.77, "difference_as_percent": 2.0}, "search_by_charge": {"−1": "It found no state more than 0.05 eV lower."}}}, "HSE06": {"method": {"name": "HSE06 supercell at one k-point, with the atoms relaxed from where r²SCAN+rVV10 left them after a search in PBEsol, and corrected for its size, with r²SCAN+rVV10's changes of energy in a larger supercell of 96 atoms at four k-points", "program": "Our DFT code, after the semilocal runs in VASP 6.6.1, with our own scripts for the search, the relaxations and the size correction", "known_error": "As it's run here, 22 levels of single acceptors were 0.12 eV from measured ones on average, or 29% of their mean depth. It gave no value for 2 more, which may be the harder ones. The tests of the method as it's run here weren't blind: the calculation, and our rules for which values count, were refined after results on those cases had been seen, though nothing was fitted to them."}, "values": {"host_band_gap_eV": 1.37, "stable_charges": [0, -1], "transition_levels": [{"charges": "0/-1", "rests_on": "a hydrogen-like model with r²SCAN's band mass", "above_valence_band_eV": 0.04, "below_conduction_band_eV": 1.32, "kind": "shallow acceptor"}]}}, "DD-RSH-CAM": {"method": {"name": "DD-RSH-CAM supercell at one k-point, with the atoms relaxed from where r²SCAN+rVV10 left them after a search in PBEsol, and corrected for its size, with r²SCAN+rVV10's changes of energy in a larger supercell of 96 atoms at four k-points", "program": "Our DFT code, after the semilocal runs in VASP 6.6.1, with our own scripts for the search, the relaxations and the size correction", "known_error": "As it's run here, 20 levels of single acceptors were 0.53 eV from measured ones on average, or 122% of their mean depth, and mostly too deep. We count that as a miss. It gave no value for 4 more, which may be the harder ones. The tests of the method as it's run here weren't blind: the calculation, and our rules for which values count, were refined after results on those cases had been seen, though nothing was fitted to them."}, "values": {"host_band_gap_eV": 1.31, "stable_charges": [0, -1], "transition_levels": [{"charges": "0/-1", "rests_on": "a hydrogen-like model with r²SCAN's band mass", "above_valence_band_eV": 0.04, "below_conduction_band_eV": 1.26, "kind": "shallow acceptor"}]}}}, "formation_energy_from_the_elements_in_mid_gap": {"about": "The guest comes from its element at 0 K, and any atom that it replaces returns to its own, so no compound limits their chemical potentials. The Fermi level is in the middle of HSE06's gap, and each method has its own lowest charge there. The elements have r²SCAN's structures and magnetic orders in each method, but for weak moments and moves worth under 0.05 eV, and any change that r²SCAN found in a larger supercell is added in each. Unless it's noted otherwise, the r²SCAN and rev-vdW-DF2 values are VASP's, shifted by our DFT code's difference from it on single points in r²SCAN. The HSE06 value comes from the same code and supercells as its levels, with no dispersion forces. The rev-vdW-DF2 value comes from single points in VASP on r²SCAN's structures and spins, at each charge within 0.5 eV of the lowest in r²SCAN. HSE06's and rev-vdW-DF2's formation energies haven't been checked against measurements.", "r²SCAN+rVV10": {"program": "VASP, shifted towards our DFT code", "charge": -1, "energy_eV": -1.77}, "HSE06": {"program": "our DFT code", "charge": -1, "energy_eV": -1.58, "by_charge_with_fermi_level_at_valence_band_top_eV": {"−1": -0.9}}, "rev-vdW-DF2": {"program": "VASP, shifted towards our DFT code", "charge": -1, "energy_eV": -1.23}, "agreement": {"on_the_sign": "they agree", "spread_eV": 0.54, "spread_as_percent_of_the_mean_size": 35}}, "explaining_quantities": {"about": "These are for the first supercell, and the charges that came out stable, except those whose energy is only an estimate. Each functional relaxes from the last one's structure, and stops once it's predicted to gain under 8 meV more (16 in r²SCAN, after its first step), so distances may be a few hundredths of an Å off its own minimum, or still the last one's. One k-point can split bonds that should be equal, by as much as 6% for a soft centre in a narrow gap, and so a splitting of that size doesn't show a real distortion. A guest's move off its site may be false too. Orbitals are Kohn–Sham ones at the supercell's one k-point, which misses the band edges, and count from that functional's own valence-band top with no correction for the cell's charge, so they aren't transition levels. The nearest atoms needn't all be bonded.", "host_band_edges_on_r²SCAN+rVV10's_structure_with_the_mean_potentials_aligned": {"r²SCAN+rVV10": {"valence_band_top_eV": 0.0, "conduction_band_bottom_eV": 1.02}, "HSE06": {"valence_band_top_eV": -0.15, "conduction_band_bottom_eV": 1.21}}, "host_static_permittivity_in_r²SCAN_principal_values": [16.9, 17.6, 22.3], "r²SCAN+rVV10": {"moments_and_shares": "within VASP's atomic spheres", "nearest_atoms_of_the_replaced_atom_Å": {"Se": [2.54, 2.55, 2.56]}, "by_charge": {"-1": {"nearest_atoms_Å": {"Se": [2.89, 2.9, 3.22, 3.26, 3.41], "Ge": [3.15, 3.2]}, "guest_off_its_site_Å": 0.46, "largest_move_of_a_host_atom_Å": 0.29, "the_cell's_moment_μB": 0, "highest_filled_orbital": {"eV": -0.08, "percent_on_the_guest": 0}, "lowest_empty_orbital": {"eV": 1.44, "percent_on_the_guest": 0}}}}, "HSE06": {"moments_and_shares": "Hirshfeld's and Voronoi's, in our DFT code", "nearest_atoms_of_the_replaced_atom_Å": {"Se": [2.53, 2.55, 2.56]}, "by_charge": {"-1": {"nearest_atoms_Å": {"Se": [2.9, 2.91, 3.26, 3.3, 3.42], "Ge": [3.2, 3.24]}, "guest_off_its_site_Å": 0.41, "largest_move_of_a_host_atom_Å": 0.26, "the_cell's_moment_μB": 0, "highest_filled_orbital": {"eV": -0.09, "percent_on_the_guest": 0}, "lowest_empty_orbital": {"eV": 1.79, "percent_on_the_guest": 0}}}}, "DD-RSH-CAM": {"moments_and_shares": "Hirshfeld's and Voronoi's, in our DFT code", "nearest_atoms_of_the_replaced_atom_Å": {"Se": [2.54, 2.55, 2.56]}, "by_charge": {"-1": {"nearest_atoms_Å": {"Se": [2.9, 2.91, 3.26, 3.3, 3.42], "Ge": [3.19, 3.24]}, "guest_off_its_site_Å": 0.4, "largest_move_of_a_host_atom_Å": 0.27, "the_cell's_moment_μB": 0, "highest_filled_orbital": {"eV": -0.08, "percent_on_the_guest": 0}, "lowest_empty_orbital": {"eV": 1.74, "percent_on_the_guest": 0}}}}}, "structure": {"host": {"relaxed_in": "r²SCAN+rVV10", "relaxed_by": "our DFT code", "cell": {"a": 10.967, "b": 3.797, "c": 4.549}, "sites": [["Ge", "4c", 0.1245, 0.25, 0.1161], ["Se", "4c", 0.3517, 0.25, 0.9891]], "starting_structure": "a measured one from the Crystallography Open Database"}, "defect_in_r²SCAN+rVV10": {"supercell_vectors_Å": [[0.0, -3.797, -9.098], [0.0, -11.391, 0.0], [-10.967, 0.0, -4.549]], "the_16_nearest_atoms_from_the_guest_by_charge_Å": {"-1": [["Se", 2.84, 0.0, -0.3], ["Se", 0.56, -1.95, 2.06], ["Se", 0.62, 1.94, 2.06], ["Ge", -2.45, 1.82, -0.75], ["Ge", -2.43, -1.93, -0.76], ["Se", 0.66, 1.88, -2.53], ["Se", 0.71, -1.89, -2.56], ["Se", -2.64, -0.05, 2.15], ["Se", -2.86, -0.06, -2.43], ["Ge", 0.35, 3.76, 0.43], ["Ge", 0.29, -3.79, 0.43], ["Ge", 3.16, 1.88, -1.92], ["Ge", 3.2, -1.86, -1.91], ["Ge", 0.38, -0.01, -4.28], ["Ge", 3.0, -1.89, 2.57], ["Ge", 3.04, 1.94, 2.58]]}}}, "notes": {"on all the methods": ["Charges from +1 to −1 were calculated, in a supercell of 48 atoms whose images lie 9.9 Å apart. There, at one mean-value k-point, away from Γ, VASP relaxed 15 defect structures with PBEsol, and then, with r²SCAN+rVV10, the best at each charge that the defect held. A relaxation stops, often at its first step in the second functional, once it is predicted to gain under 4 meV more in the first or 8 meV in the second (16 after its first step), and that gain is counted. One that runs out of steps may have up to 50 meV left. The size correction (after Kumagai and Oba) uses a static permittivity of 17 to 22 by axis. Of the structures in PBEsol, 4 began from random distortions, at a charge of −1. Where PBEsol left other forms near the best there, the lowest few were relaxed in r²SCAN+rVV10 too. That stage found no clearly lower state that is counted.", "At a charge of +1 at least one starting structure didn't settle, or moved atoms too far out for this cell, and is left out.", "Only the nearest neighbours are listed, so longer bonds may be left out.", "Every value leaves out spin–orbit coupling, which in r²SCAN+rVV10 narrows the host's gap by 0.02 eV (2%).", "The host was relaxed with its symmetry kept. On a coarser k-mesh that both codes took, VASP's gap with the supercell's PAW files differs from our DFT code's in HSE06 by −0.004 eV (−0.3%), and in DD-RSH-CAM by +0.037 eV (+2.8%).", "DD-RSH-CAM's share of exact exchange comes from the electronic permittivity in r²SCAN, and wasn't made self-consistent. Fitted to the screening in the random-phase approximation on r²SCAN's bands, its inverse range is 1.23 Å⁻¹.", "The search can still miss a lower structure. In 91 settled defects of a random sample, twelve further random starting structures at each charge that they held lowered the least energy at some Fermi level by over 0.1 eV in 11, in r²SCAN's first supercell. The median of those falls was 0.4 eV (17% of the gap), and the largest 1.9 eV. Counting unstable charges too, 27 of 424 states fell by over 0.1 eV. This record's values include no such further random structures.", "To scale any error here, 0.1 eV is 7.4% of this crystal's gap in HSE06. The tests and other runs of ours that the methods' notes cite mostly used earlier builds of the programs."], "on r²SCAN+rVV10": ["Aligned by the mean electrostatic potential, HSE06's valence-band top lies 0.15 eV below r²SCAN+rVV10's, and its conduction-band bottom 0.19 eV above r²SCAN+rVV10's, whose gap is 1.02 eV with the supercell's settings. Unless it is said below, a deep level stays put while those edges move, so its depth changes by that edge's shift.", "With r²SCAN+rVV10, VASP also relaxed the states that are stable or nearly so in a larger supercell, of 96 atoms whose images lie 14.2 Å apart, and corrected them likewise. That changed their energies by 0.00 eV at −1. In that cell they and the perfect crystal were last relaxed with four k-points in place of one, which by itself changed their energies by up to 0.02 eV. The results include those changes, while the structures are the first cell's. Any other charge takes the change of the nearest one that was repeated. Counting from the valence-band top, the first cell alone gave (0/−1) shallow, about 0.044 eV from the valence-band top by a hydrogen-like model.", "The level (0/−1) is shallow: no deeper state of its hole was found by a search that began in PBEsol, and a hydrogen-like model with a calculated band mass of 1.2 free-electron masses binds it by roughly 0.044 eV.", "These energies put the crystal 12 meV per atom above its competing phases of other formulas, which is within the functional's error, so it is taken as level with them, which narrows the chemical potentials' range or fixes them.", "With the Fermi level less than 0.34 eV below the conduction-band bottom its energy is below zero, so it would form until it had pushed the Fermi level back.", "The chemical potentials rest on energies at 0 K in r²SCAN+rVV10, by our DFT code, of the elements, the host and any competing phases, each relaxed within its symmetry and searched for lower magnetic states in small cells. Those phases were picked from lists of known and predicted crystals by earlier calculations and learned potentials' estimates, so one may have been missed. Unmeasured cells that seem to be only the host with a little of the guest weren't counted.", "The potentials depend on a compound of which our lists have no measured structure. If it isn't really so stable, the defect would usually cost less."], "on HSE06": ["Our DFT code then relaxed the perfect cell and two of the defect's structures in HSE06, on the same lattice but without dispersion forces. The perfect cell's atoms moved by up to 0.02 Å, which gained 0.01 eV, and the defect's structures were given the same moves beforehand. The valence-band top and the gap of 1.37 eV are HSE06's by our DFT code for the crystal's own cell, whose atoms were relaxed likewise, but on a k-mesh and with its symmetry kept. That widened the gap by 0.01 eV.", "At each structure's end our DFT code searched for a lower electronic state, with the net spin free. The atoms were held in that search, so it can miss a state that is lower only once they have moved. For the states that count it found none more than 0.03 eV lower.", "With r²SCAN+rVV10, VASP also relaxed the states that are stable or nearly so in a larger supercell, of 96 atoms whose images lie 14.2 Å apart, and corrected them likewise. That changed their energies by 0.00 eV at −1. In that cell they and the perfect crystal were last relaxed with four k-points in place of one, which by itself changed their energies by up to 0.02 eV. HSE06 wasn't run in that cell, and its energies at those charges are given the same changes. Any other charge takes the change of the nearest one that was repeated.", "As the Fermi level rises through the gap, the defect's charge goes from 0 to −1. (0/−1) is shallow: no deeper state of its hole was found, and a hydrogen-like model with a calculated band mass of 1.2 free-electron masses binds it by roughly 0.044 eV. No positive state was found to be stable in the gap.", "Counting from the valence-band top, the study from r²SCAN+rVV10's energies, in HSE06's gap of 1.36 eV on r²SCAN's structure, has (0/−1) shallow, about 0.044 eV from the valence-band top by a hydrogen-like model.", "In HSE06 some of the charge is in a band at a charge of 0, so that state is left out.", "The defect's own relaxation in HSE06 gained 0.02 eV at −1.", "These further numbers aren't settled. A state at a charge of 0 isn't counted, since some of the charge is in a band. If it is counted, then by HSE06's own states, at 0 and −1, (0/−1) lies 0.13 eV above the valence-band top. The energy of so spread a hole depends on the cell. At its one k-point, the perfect crystal's highest filled level lies 0.16 eV below the valence-band top, and the hole gains up to 0.12 eV by exchange with itself.", "A shallow level's depth isn't the hybrid's own, since the model takes the mass and permittivity that the study in r²SCAN used."], "on DD-RSH-CAM": ["Our DFT code then relaxed the perfect cell and two of the defect's structures in DD-RSH-CAM, on the same lattice but without dispersion forces. The perfect cell's atoms moved by up to 0.02 Å, which gained 0.01 eV, and the defect's structures were given the same moves beforehand. The valence-band top and the gap of 1.31 eV are DD-RSH-CAM's by our DFT code for the crystal's own cell, whose atoms were relaxed likewise, but on a k-mesh and with its symmetry kept. That hardly changed the gap. DD-RSH-CAM's share of exact exchange falls from 100% at short range to 8% at long range, which is the inverse of the crystal's electronic permittivity, and is half way between at 0.4 Å.", "At each structure's end our DFT code searched for a lower electronic state, with the net spin free. The atoms were held in that search, so it can miss a state that is lower only once they have moved. For the states that count it found none more than 0.03 eV lower.", "With r²SCAN+rVV10, VASP also relaxed the states that are stable or nearly so in a larger supercell, of 96 atoms whose images lie 14.2 Å apart, and corrected them likewise. That changed their energies by 0.00 eV at −1. In that cell they and the perfect crystal were last relaxed with four k-points in place of one, which by itself changed their energies by up to 0.02 eV. DD-RSH-CAM wasn't run in that cell, and its energies at those charges are given the same changes. Any other charge takes the change of the nearest one that was repeated.", "As the Fermi level rises through the gap, the defect's charge goes from 0 to −1. (0/−1) is shallow: no deeper state of its hole was found, and a hydrogen-like model with a calculated band mass of 1.2 free-electron masses binds it by roughly 0.044 eV. No positive state was found to be stable in the gap.", "Counting from the valence-band top, the study from r²SCAN+rVV10's energies, in HSE06's gap of 1.4 eV, has (0/−1) shallow, about 0.044 eV from the valence-band top by a hydrogen-like model.", "In DD-RSH-CAM some of the charge is in a band at a charge of 0, so that state is left out.", "The defect's own relaxation in DD-RSH-CAM gained 0.02 eV at −1.", "These further numbers aren't settled. A state at a charge of 0 isn't counted, since some of the charge is in a band. If it is counted, then by DD-RSH-CAM's own states, at 0 and −1, (0/−1) lies 0.18 eV above the valence-band top. The energy of so spread a hole depends on the cell. At its one k-point, the perfect crystal's highest filled level lies 0.15 eV below the valence-band top, and the hole gains up to 0.14 eV by exchange with itself.", "A shallow level's depth isn't the hybrid's own, since the model takes the mass and permittivity that the study in r²SCAN used."]}, "run_times": ["HSE06 single point, with a search for lower states, in our DFT code (48 atoms): 161 s on 8 vCPUs (AMD EPYC).", "HSE06 relaxation, with a search for lower states, in our DFT code, 3 runs (48 atoms): 147 to 483 s each on 8 vCPUs (AMD EPYC, Intel Xeon).", "HSE06 band edges of the host in our DFT code (8 atoms): 8 s on 16 vCPUs (AMD EPYC).", "HSE06 relaxation of the host's own cell in our DFT code (8 atoms): 38 s on 8 vCPUs (Intel Xeon).", "HSE06 band edges of the host in our DFT code (8 atoms): 20 s on 8 vCPUs (AMD EPYC).", "DD-RSH-CAM single point, with a search for lower states, in our DFT code (48 atoms): 180 s on 8 vCPUs (AMD EPYC).", "DD-RSH-CAM relaxation, with a search for lower states, in our DFT code, 3 runs (48 atoms): 389 to 874 s each on 8 vCPUs (AMD EPYC, Intel Xeon).", "DD-RSH-CAM band edges of the host in our DFT code (8 atoms): 10 s on 16 vCPUs (AMD EPYC).", "DD-RSH-CAM relaxation of the host's own cell in our DFT code (8 atoms): 96 s on 8 vCPUs (Intel Xeon).", "DD-RSH-CAM band edges of the host in our DFT code (8 atoms): 53 s on 8 vCPUs (Intel Xeon).", "HSE06 single point of a reference in our DFT code, 2 runs (1 to 2 atoms): 14 to 16 s each on 8 vCPUs (AMD EPYC).", "r²SCAN+rVV10 single point, with a search for lower states, in our DFT code, 2 runs (48 atoms): 33 to 45 s each on 8 vCPUs (AMD EPYC).", "r²SCAN+rVV10 single point of a reference in our DFT code, 2 runs (1 to 2 atoms): 3 to 5 s each on 8 vCPUs (AMD EPYC, Intel Xeon)."]}